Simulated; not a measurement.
{"formula": "NaCaSiO3(OH)", "space_group": "P2_1", "property": "large polarons", "method": {"name": "r²SCAN, by Fröhlich's model and Feynman's solution of it, from the band masses, the Born charges and the vibrations at Γ", "program": "dft", "known_error": "In our tests on six simple semiconductors and halides, the electrons' coupling lay within 20% of the value that follows from measurements in five (listed by Devreese, arXiv:cond-mat/0004497) and was half of it in CuCl (whose measured phonon we took from memory), and holes, edges of d or f bands and compounds of Pb, Bi or Po weren't tested."}, "notes": ["Masses are in electron masses, at the polar phonons' energy from each band edge, and α is the Fröhlich coupling. The model leaves out short-range forces, which can trap a carrier whatever its α.", "Here k is in the reciprocal vectors of the cell that is given.", "The remaining notes are on the crystal's structure and ground state.", "The gap in r²SCAN is typically 20 to 30% too narrow, by our tests."], "caution": "Some of these results are doubtful; see the notes after them.", "values": {"electron_frohlich_coupling": 2.89, "electron_polaron_binding_meV": 184, "electron_polaron_mass_m_e": 0.86, "hole_frohlich_coupling": 11.3, "hole_polaron_binding_meV": null, "hole_polaron_mass_m_e": null, "mean_longitudinal_polar_phonon_meV": 61}, "structure": {"cell": {"a": 5.4, "b": 7.033, "c": 5.453, "beta": 116.46}, "sites": [["Na", "2a", 0.1376, 0, 0.2572], ["Ca", "2a", 0.504, 0.2516, -0.007], ["H", "2a", 0.4603, 0.268, 0.4639], ["Si", "2a", 0.1566, 0.5116, 0.3737], ["O", "2a", 0.1755, 0.0024, 0.802], ["O", "2a", 0.2651, 0.5047, 0.7032], ["O", "2a", 0.2885, 0.6928, 0.2884], ["O", "2a", 0.2888, 0.315, 0.2948]], "relaxed_in": "r²SCAN", "starting_structure": "a measured one from the Crystallography Open Database"}, "ground_state": {"method": "r²SCAN", "program": "dft", "energy_above_hull_meV_per_atom": 0, "magnetic_order": "none"}, "notes_on_the_results": {"notes": ["ε∞ is 2.63 and ε₀ is 8.71, and 1/ε∞ − 1/ε₀, as a mean over directions, is 0.262. The longitudinal polar modes that screen most lie between 19 and 130 meV. One mean stands for them only roughly.", "Electrons, at Γ: the conductivity mass is 0.47, and α uses ⟨√m⟩² = 0.47. Summed over the polar modes, α is 2.89, and with a mean phonon of 61 meV the length √(ħ/2mω) is 11.5 Å. The polaron is bound by 184 meV, and its mass is 0.86.", "Holes, at Γ: the conductivity mass is 6.6, and α uses ⟨√m⟩² = 7.5. Summed over the polar modes, α is 11.28, and with a mean phonon of 62 meV the length √(ħ/2mω) is 2.9 Å. The polaron is bound by 1010 meV, and its mass is 2700. With the band's anisotropy, the coupling is taken to add to the polaron's mass as α = 12.97 would in a round band. By direction and band, the masses run from about 4.4 to 21 or more, so one mass stands for them only roughly. The polaron's binding and mass count as no value, since so strongly coupled a carrier may well trap itself and hop, which a large polaron's model doesn't describe. Another valley at the zone-boundary point k = (0.5, 0, 0), 0.06 eV further from the gap, is left out."]}, "run_times": {"this_property": ["r²SCAN DFPT Γ-point phonons, permittivity and Born charges with their ground state (16 atoms, 48 k-points, further k-points of its own for the field's response): 29 s on 16 vCPUs (AMD EPYC).", "r²SCAN single point with band energies (16 atoms, 48 k-points, bands at 105 k-points): 11 s on 16 vCPUs (AMD EPYC).", "r²SCAN single point with band energies, 3 runs (16 atoms, 48 k-points, bands at 15 k-points): 11 to 15 s each on 4 vCPUs (AMD EPYC), summing to 38 s.", "Together these used 13 vCPU-minutes."]}}